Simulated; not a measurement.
{"formula": "Mg2SiO4", "space_group": "Pnma", "property": "point defect", "of": {"defect": "Al on Si's site"}, "method": {"name": "r²SCAN supercell at one k-point, searched from several starting structures in PBEsol, corrected for its size, and set against HSE06's band edges", "program": "VASP 6.6.1, with our DFT code for the band edges and the permittivity, and pydefect 0.10.1 for the correction", "known_error": "Twenty-four acceptors' levels were 0.26 eV from measured ones on average, and mostly too deep, and localised holes were up to 0.8 eV too deep; formation energies were 0.5 eV off for Schottky and Frenkel pairs, nearly all in halides, and a like calculation of neutral oxygen vacancies was 0.8 eV off."}, "notes": ["Charges from +1 to −1 were calculated, in a supercell of 112 atoms whose images lie 11.2 Å apart. There, at one mean-value k-point, away from Γ, VASP relaxed eight defect structures with PBEsol, and then, with r²SCAN, the best at each charge that the defect held. A relaxation stops, often at its first step in the second functional, once it is predicted to gain under 4 meV more in the first or 8 meV in the second, and that gain is counted. One that runs out of steps may have up to 50 meV left. The size correction (after Kumagai and Oba) uses a static permittivity of 6.7 to 7.2 by axis.", "The remaining notes are on the crystal's structure and ground state.", "The gap in r²SCAN is typically 20 to 30% too narrow, by our tests."], "caution": "Some of these results are doubtful; see the notes after them.", "structure": {"cell": {"a": 10.184, "b": 5.974, "c": 4.752}, "sites": [["Mg", "4a", 0, 0, 0], ["Mg", "4c", 0.2232, 0.25, 0.4913], ["Si", "4c", 0.4062, 0.25, 0.9259], ["O", "4c", 0.0535, 0.25, 0.7221], ["O", "4c", 0.4085, 0.25, 0.2659], ["O", "8d", 0.163, 0.5326, 0.2764]], "relaxed_in": "r²SCAN", "starting_structure": "a measured one from the Crystallography Open Database"}, "values": {"host_band_gap_eV": 6.7, "stable_charges": [0, -1], "further_charges_may_be_stable": true, "transition_levels": [{"charges": "0/-1", "above_valence_band_eV": 2.09, "below_conduction_band_eV": 4.61, "kind": "hole localised at the defect"}], "formation_energy_with_fermi_level_at_valence_band_top_eV": {"0": 1.63, "-1": 3.72}, "formation_energy_with_fermi_level_in_mid_gap_eV": 0.37, "growth_for_these_energies": {"favours_the_defect": "most", "chemical_potentials_from_elements_at_0_K_eV": {"Al": -6.77, "Si": -7.46}, "in_equilibrium_with": ["O₂ gas at 1000 K and 1 bar", "solid MgO from the Materials Project", "solid MgAl₂O₄ from the Materials Project"]}, "unpaired_electrons": {"0": 1, "-1": 0}, "capture_of_a_carrier": {"charge_before": 0, "captures": "electron", "zero_phonon_line_eV": 4.61, "relaxation_energy_eV": 1.4, "mean_phonon_energy_meV": 69, "huang_rhys_factor": 20.2, "classical_barrier_to_nonradiative_capture_eV": 1.84, "emission_peak_if_radiative_eV": 3.21, "emission_width_at_300_K_eV": 0.79}}, "ground_state": {"method": "r²SCAN", "program": "our DFT code", "energy_above_hull_meV_per_atom": 0, "magnetic_order": "none"}, "notes_on_the_results": {"notes": ["Aligned by the mean electrostatic potential, HSE06's valence-band top lies 0.86 eV below r²SCAN's, and its conduction-band bottom 0.19 eV above r²SCAN's, whose gap is 5.65 eV with the supercell's settings. Unless it is said below, a deep level stays put while those edges move, so its depth changes by that edge's shift.", "At the level (0/−1) the hole is localised on a pair of O that were 2.68 Å apart. Its energy is taken from the orbital that it empties, in the distorted cell with that orbital filled, since r²SCAN would spread it out, and moves with the valence-band top from r²SCAN to HSE06. It isn't known whether the defect can turn positive, since no starting structure put a second hole into the first one's distortion.", "At a charge of −1, it has 4 O at 1.72 to 1.78 Å, where Si had 4 O at 1.62 to 1.66 Å. At a charge of 0 the defect has the localised hole. It is shared by two O, which close from 2.68 to 2.48 Å and hold 60% and 31% of its orbital.", "At a charge of 0 the defect can capture an electron from the conduction-band bottom, which frees 4.61 eV. The atoms then move, by 1.8 amu^½ Å in mass-weighted distance, and give 1.40 eV to phonons, so the emission peaks at 3.21 eV. Of that relaxation, 0.41 eV is the correction for the cell's size, mostly for the ions' polarisation beyond it. The motion and its forces are only those within the cell. By the forces that set off that motion, the phonons' mean energy is 69 meV, and so the Huang–Rhys factor is 20. That makes the band 0.73 eV wide at half its height in the cold, and 0.79 eV at 300 K. The two states' parabolas cross 1.8 eV up, which is the classical barrier to capture without light. Any error in HSE06's gap passes into these energies. Stiff modes rule the phonons' mean energy, so the Huang–Rhys factor is a lower bound. In our tests in GaN, this method's emission peaks were 0.15 to 0.9 eV too low.", "By this method a hole also traps itself in the perfect crystal, by 0.74 eV, so no more than the rest of its depth binds it to the defect.", "With the Fermi level at the valence-band top, the formation energy is 3.09 eV at a charge of +1. By these runs that charge is never stable, and in a larger cell the defect may not keep it.", "O₂ is taken as no richer than at 1000 K and 1 bar, and all else is at 0 K. With the Fermi level less than 2.98 eV below the conduction-band bottom its energy is below zero, so it would form until it had pushed the Fermi level back.", "Only the nearest neighbours are listed, so longer bonds may be left out. HSE06 often makes so wide a gap too narrow, by a few tenths of an eV or, in the widest, by over 2 eV, so levels may lie further from one edge or both than is given, and one just inside the true gap may be missed. The edges' error also passes into the formation energies of charged states, and of those with a shallow or localised carrier.", "The remaining notes are on the crystal's structure and ground state.", "Only estimates put some other structures of this formula higher, so one may still be lower. They rest partly on a stored DFT result in ABINIT's r²SCAN, shifted by a fit to the scale of our DFT code's r²SCAN, and partly on structures that a learned potential relaxed, and DFT didn't."]}, "run_times": {"this_property": ["Our DFT code, r²SCAN single point (28 atoms, 36 k-points): 11 s on 4 vCPUs (AMD EPYC).", "Our DFT code, HSE06 single point (28 atoms, 16 k-points): 35 s on 16 vCPUs (AMD EPYC).", "Our DFT code, r²SCAN single point with band energies (28 atoms, 90 k-points, bands at 4 k-points): 19 s on 4 vCPUs (AMD EPYC).", "Our DFT code, r²SCAN DFPT Γ-point phonons, permittivity and Born charges with their ground state (28 atoms, 36 k-points, further k-points of its own for the field's response): 73 s on 16 vCPUs (Intel Xeon).", "pydefect, finite-size charge corrections, 14 runs: 2 to 4 s each on 4 vCPUs (AMD EPYC), summing to 40 s.", "Its runs, timed or not, include those on the perfect crystal, and any on an element, but not those behind its hull of competing phases."]}}